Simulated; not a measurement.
{"formula": "Mg4ZnIn5", "space_group": "P-1", "property": "orbital make-up of the electronic states", "method": {"name": "r²SCAN, with Löwdin's projections of the states", "program": "our DFT code", "known_error": "In our tests on 61 crystals, our DFT code and VASP agreed within 0.05 eV on a centre and 1 point on a share nine times in ten, but another choice of orbitals often changes a share by 10 to 60% of itself, and typically moves a centre by 0.1 eV, or by 0.3 for an early metal's d and 0.7 for a metal's p."}, "notes": ["Our DFT code projects the states on free atoms' orbitals, made orthogonal by Löwdin's method, and our own script averages over energy, so counts and shares are approximate.", "A shell's centre is the mean energy of the middle 80% of its filled states, over all its element's atoms, and its marks are the means around their 10% and 90% points. Its count includes its share of the bonds, so a formally empty shell has one too.", "In our tests against measurement (in arXiv:1505.05245 and arXiv:2007.11150), r²SCAN put the d states of Zn and Cd 1.6 to 3.2 eV too high.", "Energies are from the Fermi level, and states are counted down to −17 eV. A shell may have gaps between its marks, so its centre is a mean and needn't be a level. Weight in a distant band can pull a mark far out, and the centre too.", "Densities of states are of both spins, and are converged to about 5%, except beside narrow peaks and in dips. Those at the Fermi level are averaged over about 0.1 eV, so beside a steep edge they take in its tail.", "The rest of the states lies in shells that aren't named, such as most elements' outer s, or in no orbital, as between the atoms. Most metals' empty p shells aren't projected on, so their neighbours' counts and shares take in part of that weight.", "These states are calculated without spin–orbit coupling, which would split In 5p."], "structure": {"cell": {"a": 5.492, "b": 6.234, "c": 7.094, "alpha": 76.66, "beta": 75.18, "gamma": 74.18}, "sites": [["Mg", "2i", 0.2011, 0.2996, 0.6062], ["Mg", "2i", 0.3964, 0.1075, 0.1909], ["Zn", "1a", 0, 0, 0], ["In", "1c", 0, 0.5, 0], ["In", "2i", 0.2029, 0.8121, 0.608], ["In", "2i", 0.3836, 0.615, 0.2056]], "relaxed_in": "r²SCAN", "starting_structure": "a calculated one from the Alexandria database"}, "values": {"filled_shells": {"Zn 3d": {"electrons_per_atom": 10.0, "centre_eV": -7.51, "lower_mark_eV": -7.6, "upper_mark_eV": -7.4}, "In 5s": {"electrons_per_atom": 1.4, "centre_eV": -5.3, "lower_mark_eV": -8.6, "upper_mark_eV": -1.3}, "In 5p": {"electrons_per_atom": 2.6, "centre_eV": -3.21, "lower_mark_eV": -7.1, "upper_mark_eV": -0.6}}, "states_at_the_fermi_level_per_eV_per_atom": 0.34, "mean_states_per_eV_per_atom_in_ranges_from_the_fermi_level": {"−1.5 to 0 eV": 0.37, "−0.3 to 0 eV": 0.36, "0 to 0.3 eV": 0.34, "0 to 1.5 eV": 0.38}, "shares_at_the_fermi_level_percent": {"In 5p": 56, "In 5s": 16, "the rest": 28}, "states_at_the_fermi_level_per_eV_per_atom_of_its_element": {"Zn 3d": 0.007, "In 5s": 0.11, "In 5p": 0.37}}, "ground_state": {"method": "r²SCAN", "program": "our DFT code", "energy_above_hull_meV_per_atom": 50, "magnetic_order": "none"}, "notes_on_the_results": {"notes": ["Within 1.5 eV of the Fermi level the density of states, per eV and atom and averaged over about 0.1 eV, is highest (0.42) at +1.10 eV. Within 1.5 eV of the Fermi level it is lowest (0.34) at the Fermi level."]}, "run_times": {"this_property": ["Our DFT code, r²SCAN single point with density of states (10 atoms, 252 k-points, 1,430-point k-mesh for the density of states): 57 s on 16 vCPUs (AMD EPYC)."]}}